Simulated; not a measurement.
{"formula": "SrCa2P2", "space_group": "P-3m1", "property": "electric field gradients and quadrupole couplings", "method": {"name": "r²SCAN+rVV10", "program": "dft", "known_error": "In our tests on 74 crystals, 83 quadrupole couplings of various elements lay typically 10% from the measured ones, and within 25% four times in five, though small ones can be far off."}, "notes": ["The gradients are for atoms at rest. Vzz is the tensor's principal value of largest size. A coupling is the size of eQVzz/h, for the isotope's tabulated quadrupole moment Q (Stone, IAEA, INDC(NDS)-0833, 2021).", "The remaining notes are on the crystal's structure and ground state.", "The gap in r²SCAN+rVV10 is typically 20 to 30% too narrow, by our tests."], "values": {"sites": {"Sr": {"Vzz_1e21_V_per_m2": 0.32, "asymmetry": 0.0, "isotope": "87Sr", "quadrupole_coupling_size_MHz": 2.37, "highest_NQR_line_MHz": 0.395}, "Ca": {"Vzz_1e21_V_per_m2": 1.62, "asymmetry": 0.0, "Vzz_axis": "along c (towards a neighbouring P)", "isotope": "43Ca", "quadrupole_coupling_size_MHz": 1.59, "highest_NQR_line_MHz": 0.341}, "P": {"Vzz_1e21_V_per_m2": 0.95, "asymmetry": 0.0}}}, "structure": {"cell": {"a": 4.689, "c": 7.435}, "sites": [["Sr", "1a", 0, 0, 0], ["Ca", "2d", "1/3", "2/3", 0.3532], ["P", "2d", "1/3", "2/3", 0.7555]], "relaxed_in": "r²SCAN+rVV10", "starting_structure": "a calculated one from the Alexandria database"}, "ground_state": {"method": "r²SCAN+rVV10", "program": "dft", "energy_above_hull_meV_per_atom": 0, "magnetic_order": "none"}, "run_times": {"this_property": ["r²SCAN+rVV10 single point with electric field gradients (5 atoms, 320 k-points): 9 s on 4 vCPUs (AMD EPYC)."]}}